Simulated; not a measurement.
{"formula": "C12H18IN", "space_group": "P2_1", "property": "orbital make-up of the electronic states", "method": {"name": "r²SCAN+rVV10, with Löwdin's projections of the states", "program": "our DFT code", "known_error": "In our tests on 61 crystals, our DFT code and VASP agreed within 0.05 eV on a centre and 1 point on a share nine times in ten, but another choice of orbitals often changes a share by 10 to 60% of itself, and typically moves a centre by 0.1 eV, or by 0.3 for an early metal's d and 0.7 for a metal's p."}, "notes": ["Our DFT code projects the states on free atoms' orbitals, made orthogonal by Löwdin's method, and our own script averages over energy, so counts and shares are approximate.", "A shell's centre is the mean energy of the middle 80% of its filled states, over all its element's atoms, and its marks are the means around their 10% and 90% points. Its count includes its share of the bonds, so a formally empty shell has one too.", "Energies are from the valence-band top, and states are counted down to −12 eV. A shell may have gaps between its marks, so its centre is a mean and needn't be a level. Weight in a distant band can pull a mark far out, and the centre too.", "The shares of the highest filled and the lowest empty state are means over any states that are degenerate with them. Those within 0.3 eV can differ, since a flatter band nearby can outweigh that state.", "The rest of the states lies in shells that aren't named, such as most elements' outer s, or in no orbital, as between the atoms.", "These states are calculated without spin–orbit coupling, which would split I 5p.", "The remaining notes are on the crystal's structure and ground state.", "In a crystal of molecules, the gap in r²SCAN+rVV10 was typically 35 to 45% narrower than by G₀W₀ in our tests.", "With spin–orbit coupling a gap in r²SCAN+rVV10 is usually too narrow, so it needn't be nearer the real one than the gap without."], "caution": "Some of these results are doubtful; see the notes after them.", "values": {"filled_shells": {"C 2p": {"electrons_per_atom": 2.9, "centre_eV": -5.33, "lower_mark_eV": -9.2, "upper_mark_eV": -2.1}, "H 1s": {"electrons_per_atom": 0.7, "centre_eV": -5.81, "lower_mark_eV": -10.1, "upper_mark_eV": -3.4}, "N 2p": {"electrons_per_atom": 2.5, "centre_eV": -6.65, "lower_mark_eV": -9.1, "upper_mark_eV": -4.1}, "I 5p": {"electrons_per_atom": 5.7, "centre_eV": -0.12, "lower_mark_eV": -0.2, "upper_mark_eV": 0.0}}, "shares_within_0.3_eV_of_the_valence_band_top_percent": {"I 5p": 93, "C 2p": 5, "H 1s": 1, "the rest": 2}, "shares_within_0.3_eV_of_the_conduction_band_bottom_percent": {"C 2p": 87, "H 1s": 4, "N 2p": 1, "the rest": 8}, "shares_of_the_highest_filled_state_percent": {"I 5p": 92, "C 2p": 7, "the rest": 1}, "shares_of_the_lowest_empty_state_percent": {"C 2p": 88, "H 1s": 3, "the rest": 9}}, "structure": {"cell": {"a": 8.496, "b": 7.506, "c": 9.664, "beta": 97.22}, "sites": [["C", "2a", 0.0283, 0, 0.1341], ["C", "2a", 0.1318, 0.0119, 0.378], ["C", "2a", 0.2811, 0.1597, 0.2088], ["C", "2a", 0.2879, 0.7709, 0.0782], ["C", "2a", 0.2867, 0.8384, 0.2268], ["C", "2a", 0.2957, 0.6137, 0.6057], ["C", "2a", 0.2948, 0.4295, 0.5903], ["C", "2a", 0.3996, 0.6128, 0.0736], ["C", "2a", 0.4263, 0.3282, 0.643], ["C", "2a", 0.4284, 0.7016, 0.6727], ["C", "2a", 0.4403, 0.1007, 0.2769], ["C", "2a", 0.4419, 0.9156, 0.2905], ["H", "2a", 0.0381, 0.6188, 0.8435], ["H", "2a", 0.0378, 0.3798, 0.8466], ["H", "2a", 0.056, 1.0035, 0.0271], ["H", "2a", 0.0596, 0.8956, 0.3934], ["H", "2a", 0.0646, 0.1341, 0.386], ["H", "2a", 0.1676, 0.7294, 0.0384], ["H", "2a", 0.1922, 0.6906, 0.5651], ["H", "2a", 0.1909, 0.3645, 0.5363], ["H", "2a", 0.2383, 0.0122, 0.453], ["H", "2a", 0.231, 0.2781, 0.2524], ["H", "2a", 0.2399, 0.7341, 0.2893], ["H", "2a", 0.2761, 0.1768, 0.0958], ["H", "2a", 0.3206, 0.8776, 0.01], ["H", "2a", 0.3694, 0.5074, 0.1438], ["H", "2a", 0.3892, 0.5581, 0.9681], ["H", "2a", 0.4249, 0.1846, 0.6311], ["H", "2a", 0.4271, 0.8453, 0.6842], ["H", "2a", 0.4765, 0.1495, 0.8953], ["N", "2a", 0.1772, 0.0016, 0.2333], ["I", "2a", 0.0587, 0.0135, 0.7332]], "relaxed_in": "r²SCAN+rVV10", "starting_structure": "a measured one from the Crystallography Open Database"}, "ground_state": {"method": "r²SCAN+rVV10", "program": "our DFT code", "energy_above_hull_meV_per_atom": 126, "magnetic_order": "none"}, "notes_on_the_results": {"notes": ["What a shell has below the lowest energy that is counted, as in the 2s bands of N, O and F, is left out, so its count can be short. That limit may run through a band here, so the marks and centres of H 1s may depend on it."]}, "run_times": {"this_property": ["Our DFT code, r²SCAN+rVV10 single point with density of states (64 atoms, 36 k-points, 336-point k-mesh for the density of states): 3.1 min on 16 vCPUs (AMD EPYC)."]}}